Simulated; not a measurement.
{"formula": "YInTe2", "space_group": "R-3m", "property": "electric field gradients and quadrupole couplings", "method": {"name": "r²SCAN+rVV10", "program": "dft", "known_error": "These runs use's own PAW data, which differ from the ground state's."}, "notes": ["The gradients are for atoms at rest. Vzz is the tensor's principal value of largest size. A coupling is the size of eQVzz/h, for the isotope's tabulated quadrupole moment Q (Stone, IAEA, INDC(NDS)-0833, 2021).", "Spin–orbit coupling is left out, which can move the gradients at and beside In and Te. In our tests it moved some heavy elements' by next to nothing, and Bi's in Bi₂Se₃ by over half."], "caution": "Some of these results are doubtful; see the notes after them.", "structure": {"cell": {"a": 4.377, "c": 24.05}, "sites": [["Y", "3a", 0, 0, 0], ["In", "3b", 0, 0, 0.5], ["Te", "6c", 0, 0, 0.2595]], "relaxed_in": "r²SCAN+rVV10", "starting_structure": "a calculated one, made by putting other elements into a structure from the Materials Project or the Crystallography Open Database and relaxing it with the learned potential PET-OMat"}, "values": {"sites": {"Y": {"Vzz_1e21_V_per_m2": -0.63, "asymmetry": 0.0}, "In": {"Vzz_1e21_V_per_m2": -0.87, "asymmetry": 0.0, "Vzz_axis": "along c", "isotope": "115In", "quadrupole_coupling_size_MHz": 16.3, "highest_NQR_line_MHz": 2.72}, "Te": {"Vzz_1e21_V_per_m2": 4.85, "asymmetry": 0.0}}}, "ground_state": {"method": "r²SCAN+rVV10", "program": "dft", "energy_above_hull_meV_per_atom": 19, "magnetic_order": "none"}, "notes_on_the_results": {"notes": ["By Löwdin's projections in the DFT code, In's p orbital along the axis of Vzz holds 0.39 electrons, and the two across it 0.35 each on average. These counts move charge from anions to cations, so they compare only between sites with like neighbours, and to about 0.03 electron. In our tests an imbalance of under 0.2 electron followed the gradient poorly.", "At Y and Te, a coarser mesh of k-points may change the gradient by up to a quarter, or by 0.04 × 10²¹ V/m² where it is small.", "The remaining notes are on the crystal's structure and ground state.", "The ground state's bands, in r²SCAN+rVV10, touch or overlap only slightly, and that functional can close a real gap."]}, "run_times": {"this_property": ["r²SCAN+rVV10 single point with electric field gradients (4 atoms, 8,788 k-points): 38 s on 4 vCPUs (Intel Xeon).", "r²SCAN+rVV10 single point with electric field gradients on a coarser k-mesh as a check (4 atoms, 3,200 k-points): 47 s on 4 vCPUs (Intel Xeon).", "r²SCAN+rVV10 single point (4 atoms, 1,728 k-points): 24 s on 4 vCPUs (AMD EPYC).", "Together these used 7.3 vCPU-minutes."]}}